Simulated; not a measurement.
{"formula": "AcSF", "space_group": "P4/nmm", "property": "point defect", "of": {"defect": "Mg on Ac's site"}, "method": {"name": "r²SCAN supercell at one k-point, searched from several starting structures in PBEsol, corrected for its size, and set against HSE06's band edges", "program": "VASP 6.6.1, with our DFT code for the band edges and the permittivity, and pydefect 0.10.1 for the correction", "known_error": "Twenty-four acceptors' levels were 0.26 eV from measured ones on average, and mostly too deep, and localised holes were up to 0.8 eV too deep; formation energies were 0.5 eV off for Schottky and Frenkel pairs, nearly all in halides, and a like calculation of neutral oxygen vacancies was 0.8 eV off."}, "notes": ["Charges from +1 to −1 were calculated, in a supercell of 48 atoms whose images lie 11.0 Å apart. There, at one mean-value k-point, away from Γ, VASP relaxed nine defect structures with PBEsol, and then, with r²SCAN, the best at each charge that the defect held. A relaxation stops, often at its first step in the second functional, once it is predicted to gain under 4 meV more in the first or 8 meV in the second, and that gain is counted. One that runs out of steps may have up to 50 meV left. The size correction (after Kumagai and Oba) uses a static permittivity of 15.4 to 15.9 by axis.", "F₂ is taken as no richer than at 1000 K and 1 bar, and all else is at 0 K.", "The remaining notes are on the crystal's structure and ground state.", "The gap in r²SCAN is typically 20 to 30% too narrow, by our tests."], "caution": "Some of these results are doubtful; see the notes after them.", "structure": {"origin_choice": 2, "cell": {"a": 4.218, "c": 7.1}, "sites": [["Ac", "2c", 0.25, 0.25, 0.2299], ["S", "2c", 0.25, 0.25, 0.6566], ["F", "2a", 0.75, 0.25, 0]], "relaxed_in": "r²SCAN", "starting_structure": "a guess, made by putting other elements into another crystal's structure, and relaxing or resizing it with learned potentials"}, "values": {"host_band_gap_eV": 2.92, "stable_charges": [0, -1], "further_charges_may_be_stable": true, "transition_levels": [{"charges": "0/-1", "above_valence_band_eV": 0.76, "below_conduction_band_eV": 2.16, "kind": "hole localised at the defect"}], "formation_energy_with_fermi_level_at_valence_band_top_eV": {"0": 2.54, "-1": 3.3}, "formation_energy_with_fermi_level_in_mid_gap_eV": 1.84, "growth_for_these_energies": {"favours_the_defect": "most", "chemical_potentials_from_elements_at_0_K_eV": {"Mg": -3.23, "Ac": -6.28}, "in_equilibrium_with": ["solid AcS₂ (structure by analogy)", "solid MgF₂ from the Materials Project"]}, "unpaired_electrons": {"0": 1, "-1": 0}, "capture_of_a_carrier": {"charge_before": 0, "captures": "electron", "zero_phonon_line_eV": 2.16, "relaxation_energy_eV": 0.94, "mean_phonon_energy_meV": 25, "huang_rhys_factor": 38.1, "classical_barrier_to_nonradiative_capture_eV": 0.4, "emission_peak_if_radiative_eV": 1.22, "emission_width_at_300_K_eV": 0.54}}, "ground_state": {"method": "r²SCAN", "program": "our DFT code", "energy_above_hull_meV_per_atom": 0, "magnetic_order": "none"}, "notes_on_the_results": {"notes": ["Aligned by the mean electrostatic potential, HSE06's valence-band top lies 0.46 eV below r²SCAN's, and its conduction-band bottom 0.05 eV above r²SCAN's, whose gap is 2.41 eV with the supercell's settings. These values leave out spin–orbit coupling, which narrows the ground state's gap by 0.07 eV. Unless it is said below, a deep level stays put while those edges move, so its depth changes by that edge's shift.", "At the level (0/−1) the hole is localised on a pair of S that were 3.65 Å apart. Its energy is taken from the orbital that it empties, in the distorted cell with that orbital filled, since r²SCAN would spread it out, and moves with the valence-band top from r²SCAN to HSE06. It isn't known whether the defect can turn positive, since no starting structure put a second hole into the first one's distortion.", "At a charge of −1, it has 5 S at 2.37 to 3.27 Å, where Ac had 4 F at 2.67 Å and 5 S at 3.03 to 3.09 Å (of which 4 F are now 3.15 to 3.77 Å away), and lies 0.9 Å off the site. At a charge of 0 the defect has the localised hole. It is shared by two S, which close from 3.65 to 3.18 Å and hold 40% and 36% of its orbital.", "At a charge of 0 the defect can capture an electron from the conduction-band bottom, which frees 2.16 eV. The atoms then move, by 4.4 amu^½ Å in mass-weighted distance, and give 0.94 eV to phonons, so the emission peaks at 1.22 eV. Of that relaxation, 0.29 eV is the correction for the cell's size, mostly for the ions' polarisation beyond it. The motion and its forces are only those within the cell. By the forces that set off that motion, the phonons' mean energy is 25 meV, and so the Huang–Rhys factor is 38. That makes the band 0.36 eV wide at half its height in the cold, and 0.54 eV at 300 K. The two states' parabolas cross 0.40 eV up, which is the classical barrier to capture without light. Any error in HSE06's gap passes into these energies. Stiff modes rule the phonons' mean energy, so the Huang–Rhys factor is a lower bound. In our tests in GaN, this method's emission peaks were 0.15 to 0.9 eV too low.", "By this method a hole also traps itself in the perfect crystal, by 0.34 eV, so no more than the rest of its depth binds it to the defect.", "Only the nearest neighbours are listed, so longer bonds may be left out. HSE06 often makes so wide a gap too narrow, by a few tenths of an eV or, in the widest, by over 2 eV, so levels may lie further from one edge or both than is given, and one just inside the true gap may be missed. The edges' error also passes into the formation energies of charged states, and of those with a shallow or localised carrier."]}, "run_times": {"this_property": ["Our DFT code, r²SCAN single point (6 atoms, 64 k-points): 4 s on 4 vCPUs (Intel Xeon).", "Our DFT code, HSE06 single point with band energies (6 atoms, 64 k-points, bands at 1 k-point): 24 s on 16 vCPUs (AMD EPYC).", "Our DFT code, r²SCAN single point with band energies (6 atoms, 144 k-points, bands at 4 k-points): 7 s on 4 vCPUs (Intel Xeon).", "Our DFT code, r²SCAN DFPT Γ-point phonons, permittivity and Born charges with their ground state (6 atoms, 128 k-points, 128-point k-mesh for the field's response in a reduced basis, 864-point k-mesh for the sum of the electric susceptibility): 65 s on 16 vCPUs (Intel Xeon).", "pydefect, finite-size charge corrections, 21 runs: 2 to 4 s each on 4 vCPUs, summing to 55 s.", "Its runs, timed or not, include those on the perfect crystal, and any on an element, but not those behind its hull of competing phases."]}}